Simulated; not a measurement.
{"formula": "ScCo2RuB", "space_group": "P4/mmm", "property": "optical response and colour of a metal", "method": {"name": "r²SCAN", "program": "dft", "known_error": "In our tests on 21 metals, its reflectance near 633 nm missed the measured one by 4 percentage points in the median, but by 19 to 28 in copper, TiN and AuAl₂, and in an earlier test by 38 in VN."}, "notes": ["The spectrum is that of independent particles, without local fields or spin–orbit coupling. The free electrons' damping isn't calculated, but taken as 0.1 eV. The transitions between bands are smeared by 0.1 eV, and their lifetimes, which would smooth peaks and dips, are left out.", "A reflectance is a flat surface's at normal incidence, and the colour is that of its mirror reflection in daylight. They and ε are means over polarisations. The film is free-standing and has that mean ε, and the sunlight is AM1.5G. The sphere is far smaller than the wavelength, and a value for a range is a mean over photon energy.", "These are the figures of the magnetic order that is given, and can change much with that order. The plasma energy and colour can be far off if the moments are false.", "The lowest plasmon is taken as the first energy at which ε₁ rises through zero with an ε₂ under 2, or under 5 if that zero is sharp. The strongest peak of energy loss can lie far higher. Over 8 eV ε₁ often grazes zero, so the plasmon can be many eV wide, and another zero could have counted. Its energy hasn't been tested against measurement.", "The remaining notes are on the crystal's structure and ground state.", "r²SCAN puts the magnetic metals Cr, Fe and Co too low in energy beside many of their compounds, so one that has been made can seem unstable, most of all where that element is among its competing phases.", "r²SCAN can give a metal moments that are too large, or that the real one lacks, and can choose the wrong order."], "values": {"unscreened_plasma_energy_of_free_electrons_eV": 2.68, "least_unscreened_plasma_energy_over_polarisations_eV": 2.56, "polarisation_of_plasmon_and_onset": "along c", "lowest_plasmon_eV": 14.83, "interband_onset_eV": null, "reflectance_percent": {"450 nm": 53, "550 nm": 54, "633 nm": 52, "650 nm": 52}, "permittivity_at_633_nm": {"ε1": 12, "ε2": 24}, "interband_ε2": {"0.5 eV": 20, "0.75 eV": 20, "1 eV": 25, "1.25 eV": 30, "1.5 eV": 26, "2 eV": 25, "3 eV": 22, "5 eV": 10}, "colour_CIELAB": {"L*": 78, "a*": -2, "b*": 0, "C*": 2}, "sunlight_absorbed_by_an_opaque_piece_percent": 46, "daylight_through_a_10_nm_film_percent": 17, "width_of_hyperbolic_range_eV": 0.0, "absorption_of_a_small_sphere_in_water_um2_per_um3": {"400 to 700 nm": 10, "700 to 1350 nm": 3.5}, "mean_interband_ε2_from_800_to_2500_nm": 24}, "structure": {"cell": {"a": 3.884, "c": 4.08}, "sites": [["Sc", "1a", 0, 0, 0], ["Co", "2e", 0, 0.5, 0.5], ["Ru", "1c", 0.5, 0.5, 0], ["B", "1d", 0.5, 0.5, 0.5]], "relaxed_in": "r²SCAN", "starting_structure": "a calculated one from the Alexandria database"}, "ground_state": {"method": "r²SCAN", "program": "dft", "energy_above_hull_meV_per_atom": 100, "magnetic_order": "ferromagnetic"}, "notes_on_the_results": {"notes": ["The free electrons' plasma energy is 2.68 eV (2.6 across c and 2.9 along c). The plasmon is given for light polarised along c, where the crystal conducts best. That polarisation's ε₁ first rises through zero at 0.45 eV, but with an ε₂ of 28 that is too damped to count as a plasmon. The lowest zero that is sharp, or has little loss, is the plasmon at 14.83 eV.", "Up to 8 eV, the mean ε₂ of the transitions between bands has a local peak of 30 at 1.2 eV. For light polarised along c, the ε₂ of the transitions between bands is already over 1 at 0.3 eV, the lowest energy that is looked at, so no onset is given. A clear window, in which it stays under 1 just above the plasmon, is looked for only where the plasmon lies under 5 eV.", "At 633 nm, depending on the polarisation, it reflects 53% across c and 51% along c, a contrast of 2 points.", "The absorption of a small sphere of it in water has no strong, clear peak between 0.5 and 5 eV, but rises to 54 μm² per μm³ by 5 eV. The sphere's plasmon needs ε₁ near −3.5 and a small ε₂.", "From 3.68 eV to 3.91 eV, ε₁ is negative for one polarisation and positive for another, and that is the widest of several such stretches. But to count as hyperbolic it has to be larger in size than ε₂ in both, and no such range is 0.05 eV wide. Within that stretch it comes nearest at 3.80 eV, where ε is −1.0 + 12i across c and 0.55 + 14i along c."]}, "run_times": {"this_property": ["r²SCAN single point with independent-particle optics (5 atoms, 1,452 k-points, 726-point k-mesh for the optics, 74 bands, k·p interpolation between the k-points, spin-polarised): 69 s on 4 vCPUs (Intel Xeon)."]}}